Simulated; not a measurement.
{"material": "amorphous Al₀.₈Ga₀.₂O₁.₂₉N₀.₁₄ on GaN", "family": "amorphous insulators on GaN and silicon carbide", "design": {"channel": "GaN", "host": "Al", "guest": "Ga", "share": 0.2, "nitrogen": 0.1}, "what": "one cell of amorphous Al₀.₈Ga₀.₂O₁.₂₉N₀.₁₄", "formula": "Al41Ga10N7O66", "method": "Quenched from the melt with the learned potential PET-MAD, which also gave the vibrations, and relaxed with its cell in r²SCAN (our DFT code). The gap with vibrations is from one snapshot, so its difference from the gap at rest is noisy. A gap is at Γ. It passes over one filled level for every 20 anions, and up to as many empty ones that are spread over fewer than ten atoms. The optical permittivity is from r²SCAN in VASP.", "check_against_measurements": {"summary": "Barriers for holes were compared with 18 photoemission values from three groups, mostly of simple oxides on GaN. A change of insulator within one group's values was 0.63 eV off, against 1.03 eV for predicting no change, but among the metal oxides alone it was hardly better than predicting no change. Barriers for electrons failed the same check (1.6 eV off, no better than no change), and oxynitrides, the interface's own dipole and the other properties are unchecked.", "properties": {"barrier for holes": {"bar": "missed, with an error in a change of 0.63 eV, where 0.5 was allowed and predicting no change gives 1.03", "least_change_taken_as_resolved": "0.65 eV"}}, "failed": {"barrier for electrons": "an error in a change of 1.63 eV, against a bar of 0.50 and 1.60 for predicting no change"}}, "known_limit": "Against 12 measured cases on GaN and SiC, ten of this method's conduction edges were within about 0.8 eV, as often high as low. MgO's was about 3 eV too low, and that of an oxide of Al and Ti 1.5 eV too high. So a change in the barrier for electrons between insulators was no better than predicting none.", "caveats": ["By our own rule, a cell is partly crystallised if its cations' strongest Bragg peak is over half a perfect crystal's. Glassy ones have 0.15 to 0.4 of it, and some lie between.", "The hybrid's gaps of these glasses can miss those of real films by about 2 eV either way. Silica's is 9.9 eV against a measured 8.9 (Afanas'ev and Stesmans, 2000), and MgO's barriers on GaN are 2.3 eV for holes and 0.1 for electrons, against a measured 1.2 and 2.8 (Supardan and colleagues, 2019)."], "quench_ps": 14.1, "partly_crystallised": false, "gap_ev": {"r2scan": 3.741, "hse06": 4.824, "dielectric_dependent_pbe0": 6.322, "dielectric_dependent_pbe0_with_vibrations": 6.117}, "cations": {"Al": {"anions_around": 4.39, "median_bond_angstrom": 1.812}, "Ga": {"anions_around": 4.3, "median_bond_angstrom": 1.911}}, "largest_force_left_ev_angstrom": 0.022, "structure_from_learned_potential": {"lattice_angstrom": [[11.2, 0.0, 0.0], [0.0, 11.2, 0.0], [0.0, 0.0, 11.2]], "sites_fractional": [["Al", 0.4583, 0.7964, 0.8106], ["Al", 0.6557, 0.8977, 0.4255], ["O", 0.2127, 0.6742, 0.688], ["Al", 0.129, 0.7044, 0.8291], ["N", 0.8199, 0.6204, 0.3895], ["O", 0.9825, 0.4407, 0.3368], ["O", 0.7943, 0.9886, 0.1461], ["Al", 0.3642, 0.3536, 0.5108], ["Al", 0.4156, 0.8371, 0.0698], ["O", 0.6057, 0.547, 0.5218], ["Al", 0.1387, 0.6674, 0.5418], ["O", 0.8497, 0.868, 0.8303], ["Al", 0.8032, 0.1293, 0.0632], ["O", 0.7355, 0.077, 0.9304], ["N", 0.651, 0.805, 0.29], ["O", 0.8989, 0.2518, 0.0077], ["Al", 0.6168, 0.6807, 0.6105], ["Ga", 0.6163, 0.5368, 0.8605], ["O", 0.2118, 0.0391, 0.6423], ["Al", 0.5151, 0.7101, 0.2927], ["O", 0.3479, 0.4299, 0.6464], ["O", 0.0209, 0.2556, 0.5275], ["O", 0.5081, 0.0775, 0.5721], ["O", 0.716, 0.0238, 0.6918], ["Ga", 0.5746, 0.956, 0.6627], ["Al", 0.2651, 0.6938, 0.2903], ["O", 0.9577, 0.5051, 0.0081], ["O", 0.3474, 0.9739, 0.4628], ["Al", 0.964, 0.2278, 0.8447], ["O", 0.5307, 0.9432, 0.823], ["O", 0.8932, 0.2173, 0.2989], ["Al", 0.951, 0.8817, 0.4586], ["Al", 0.3487, 0.0977, 0.574], ["Ga", 0.5451, 0.4419, 0.385], ["O", 0.6989, 0.2013, 0.162], ["Al", 0.2672, 0.2015, 0.3081], ["O", 0.3646, 0.2069, 0.6991], ["O", 0.7239, 0.397, 0.9249], ["Al", 0.0175, 0.5097, 0.8632], ["Al", 0.1354, 0.4826, 0.307], ["O", 0.5555, 0.9023, 0.0814], ["O", 0.3778, 0.7669, 0.9359], ["O", 0.6057, 0.0271, 0.341], ["Al", 0.1816, 0.9502, 0.1811], ["O", 0.5492, 0.6723, 0.7567], ["Al", 0.5678, 0.1652, 0.4561], ["O", 0.7268, 0.3901, 0.3922], ["Al", 0.5335, 0.2252, 0.1612], ["O", 0.1959, 0.8367, 0.2914], ["O", 0.4857, 0.4279, 0.8412], ["N", 0.8711, 0.7286, 0.1214], ["O", 0.2109, 0.8171, 0.5256], ["Ga", 0.231, 0.5813, 0.0178], ["Al", 0.8736, 0.6284, 0.5366], ["O", 0.9915, 0.7371, 0.5337], ["Al", 0.0663, 0.1108, 0.6069], ["O", 0.159, 0.319, 0.3111], ["O", 0.1311, 0.8622, 0.8014], ["O", 0.801, 0.934, 0.4818], ["Al", 0.5824, 0.0768, 0.8987], ["Al", 0.4916, 0.3201, 0.7123], ["Al", 0.2332, 0.5139, 0.7103], ["O", 0.7734, 0.6886, 0.6446], ["Al", 0.9973, 0.3852, 0.6284], ["O", 0.5185, 0.3071, 0.5412], ["Al", 0.839, 0.0213, 0.8026], ["Al", 0.3962, 0.8303, 0.5165], ["O", 0.3817, 0.434, 0.3811], ["O", 0.7275, 0.1743, 0.4786], ["O", 0.9316, 0.8551, 0.3052], ["O", 0.1847, 0.6019, 0.4045], ["O", 0.3972, 0.722, 0.1824], ["O", 0.8684, 0.4696, 0.5788], ["O", 0.5982, 0.6028, 0.024], ["N", 0.0555, 0.9443, 0.0857], ["O", 0.8317, 0.2092, 0.7608], ["O", 0.9331, 0.0433, 0.6504], ["O", 0.762, 0.6249, 0.8787], ["O", 0.1222, 0.7143, 0.9889], ["O", 0.3103, 0.21, 0.4637], ["Ga", 0.3389, 0.1145, 0.0399], ["Al", 0.7136, 0.4321, 0.5556], ["O", 0.6589, 0.3949, 0.6976], ["Ga", 0.7592, 0.6334, 0.0442], ["Al", 0.5099, 0.5205, 0.122], ["Al", 0.6447, 0.9457, 0.1977], ["O", 0.9718, 0.0724, 0.8831], ["O", 0.1918, 0.0642, 0.2941], ["O", 0.5224, 0.3655, 0.0904], ["Ga", 0.0198, 0.6447, 0.1029], ["Ga", 0.2461, 0.1906, 0.8106], ["O", 0.1088, 0.4954, 0.6063], ["O", 0.3986, 0.7217, 0.4008], ["O", 0.3691, 0.198, 0.1893], ["O", 0.3722, 0.5111, 0.0468], ["O", 0.7874, 0.4787, 0.1574], ["O", 0.5641, 0.2582, 0.3226], ["O", 0.0603, 0.9943, 0.4748], ["O", 0.2361, 0.0611, 0.913], ["O", 0.0976, 0.2146, 0.7424], ["Al", 0.8017, 0.069, 0.5706], ["Al", 0.8419, 0.7247, 0.7872], ["O", 0.3185, 0.9581, 0.1057], ["O", 0.5565, 0.5586, 0.2655], ["Al", 0.8318, 0.485, 0.3109], ["N", 0.1812, 0.5248, 0.8647], ["Al", 0.4139, 0.3781, 0.971], ["O", 0.9824, 0.6484, 0.7906], ["Al", 0.0102, 0.2851, 0.3681], ["Al", 0.7112, 0.2923, 0.8075], ["Al", 0.7404, 0.2334, 0.3204], ["Al", 0.2203, 0.8808, 0.675], ["N", 0.5673, 0.8287, 0.5476], ["O", 0.9682, 0.3849, 0.7886], ["O", 0.3754, 0.8489, 0.6815], ["O", 0.3084, 0.2682, 0.9479], ["O", 0.5049, 0.1304, 0.0254], ["Al", 0.8397, 0.3963, 0.0326], ["N", 0.1626, 0.5846, 0.1793], ["Ga", 0.807, 0.7376, 0.2837], ["O", 0.5762, 0.2085, 0.8041], ["Al", 0.1992, 0.9444, 0.4117], ["Al", 0.9207, 0.8927, 0.1492], ["Ga", 0.0924, 0.9701, 0.928]]}, "structure_after_r2scan": {"lattice_angstrom": [[11.585, -0.009, -0.288], [-0.009, 10.715, -0.223], [-0.288, -0.223, 11.311]], "sites_fractional": [["Al", 0.463, 0.7889, 0.7952], ["Al", 0.6733, 0.9103, 0.4316], ["O", 0.1994, 0.686, 0.6915], ["Al", 0.1211, 0.7056, 0.8338], ["N", 0.8067, 0.6346, 0.382], ["O", 0.9668, 0.4289, 0.3211], ["O", 0.8037, 0.9801, 0.1363], ["Al", 0.3722, 0.3732, 0.514], ["Al", 0.4269, 0.8456, 0.0494], ["O", 0.621, 0.5286, 0.523], ["Al", 0.1252, 0.6635, 0.5359], ["O", 0.8509, 0.866, 0.8597], ["Al", 0.792, 0.1353, 0.0905], ["O", 0.7271, 0.0893, 0.9481], ["N", 0.6541, 0.8367, 0.2797], ["O", 0.8957, 0.2469, 0.1007], ["Al", 0.6253, 0.6752, 0.6042], ["Ga", 0.6191, 0.5317, 0.8453], ["O", 0.2194, 0.0281, 0.6351], ["Al", 0.5228, 0.731, 0.2894], ["O", 0.3297, 0.4465, 0.6416], ["O", 0.0357, 0.2633, 0.509], ["O", 0.5034, 0.0797, 0.5863], ["O", 0.7323, 0.9947, 0.6954], ["Ga", 0.5825, 0.9563, 0.6629], ["Al", 0.2524, 0.6711, 0.3004], ["O", 0.9669, 0.4883, 0.9983], ["O", 0.3476, 0.9701, 0.4595], ["Al", 0.9699, 0.1996, 0.7699], ["O", 0.5388, 0.9362, 0.8156], ["O", 0.8684, 0.1791, 0.3337], ["Al", 0.9519, 0.8923, 0.4548], ["Al", 0.3476, 0.0967, 0.5777], ["Ga", 0.5564, 0.4507, 0.3722], ["O", 0.6621, 0.1481, 0.1841], ["Al", 0.263, 0.2001, 0.3143], ["O", 0.361, 0.2012, 0.7141], ["O", 0.7406, 0.3696, 0.9476], ["Al", 0.0085, 0.4939, 0.8504], ["Al", 0.1147, 0.4665, 0.2947], ["O", 0.5582, 0.9383, 0.0505], ["O", 0.3834, 0.7752, 0.9149], ["O", 0.6386, 0.0654, 0.3992], ["Al", 0.1919, 0.939, 0.1725], ["O", 0.5564, 0.6659, 0.7436], ["Al", 0.5648, 0.1823, 0.4878], ["O", 0.7221, 0.3816, 0.3612], ["Al", 0.5157, 0.2344, 0.179], ["O", 0.1974, 0.8212, 0.2792], ["O", 0.4915, 0.4137, 0.8481], ["N", 0.8799, 0.7271, 0.1154], ["O", 0.2081, 0.8052, 0.5142], ["Ga", 0.2237, 0.5548, 0.0125], ["Al", 0.8631, 0.636, 0.53], ["O", 0.9856, 0.7418, 0.5288], ["Al", 0.0885, 0.1169, 0.5853], ["O", 0.1415, 0.3018, 0.301], ["O", 0.1289, 0.8681, 0.7996], ["O", 0.8147, 0.9491, 0.4928], ["Al", 0.5725, 0.0651, 0.9228], ["Al", 0.4875, 0.2961, 0.7296], ["Al", 0.2179, 0.5173, 0.7065], ["O", 0.7761, 0.6955, 0.6455], ["Al", 0.9923, 0.3929, 0.6008], ["O", 0.5087, 0.314, 0.573], ["Al", 0.8204, 0.0212, 0.8366], ["Al", 0.4039, 0.826, 0.5076], ["O", 0.3976, 0.4501, 0.3876], ["O", 0.7214, 0.2295, 0.5361], ["O", 0.9346, 0.8651, 0.3018], ["O", 0.1695, 0.586, 0.4009], ["O", 0.4463, 0.7265, 0.1511], ["O", 0.8604, 0.4683, 0.5609], ["O", 0.6049, 0.6017, 0.0097], ["N", 0.0615, 0.9476, 0.0825], ["O", 0.8149, 0.1898, 0.7602], ["O", 0.9516, 0.0915, 0.6384], ["O", 0.7663, 0.6123, 0.874], ["O", 0.1304, 0.7086, 0.9932], ["O", 0.3108, 0.2188, 0.4694], ["Ga", 0.3271, 0.1251, 0.044], ["Al", 0.7158, 0.4036, 0.5734], ["O", 0.6757, 0.4049, 0.7246], ["Ga", 0.7631, 0.6244, 0.0382], ["Al", 0.5051, 0.5594, 0.1155], ["Al", 0.6567, 0.9634, 0.1721], ["O", 0.9672, 0.0851, 0.8779], ["O", 0.1993, 0.0531, 0.293], ["O", 0.5202, 0.3821, 0.1146], ["Ga", 0.0245, 0.64, 0.0946], ["Ga", 0.246, 0.2002, 0.8187], ["O", 0.0948, 0.5094, 0.5988], ["O", 0.3952, 0.7234, 0.3769], ["O", 0.3609, 0.2025, 0.1983], ["O", 0.3753, 0.521, 0.0312], ["O", 0.7962, 0.4947, 0.1501], ["O", 0.5484, 0.2608, 0.3438], ["O", 0.0694, 0.9966, 0.4661], ["O", 0.2256, 0.0697, 0.9185], ["O", 0.1166, 0.217, 0.7254], ["Al", 0.804, 0.0931, 0.5999], ["Al", 0.8406, 0.7211, 0.7937], ["O", 0.3246, 0.9558, 0.1027], ["O", 0.567, 0.5756, 0.2648], ["Al", 0.8204, 0.4867, 0.3053], ["N", 0.1666, 0.5168, 0.8546], ["Al", 0.428, 0.3713, 0.9808], ["O", 0.9769, 0.6459, 0.7945], ["Al", 0.9935, 0.2657, 0.3528], ["Al", 0.7093, 0.2795, 0.8233], ["Al", 0.7212, 0.2088, 0.3431], ["Al", 0.2233, 0.8625, 0.6735], ["N", 0.5734, 0.8251, 0.5343], ["O", 0.961, 0.3702, 0.7537], ["O", 0.3792, 0.8344, 0.6664], ["O", 0.299, 0.287, 0.9569], ["O", 0.4841, 0.1618, 0.018], ["Al", 0.8563, 0.3878, 0.0483], ["N", 0.1636, 0.564, 0.1742], ["Ga", 0.8091, 0.7498, 0.2718], ["O", 0.5804, 0.1897, 0.8075], ["Al", 0.2011, 0.9333, 0.4067], ["Al", 0.9333, 0.8948, 0.1447], ["Ga", 0.0856, 0.9785, 0.9266]]}, "run_times": ["r²SCAN and HSE06 on the channel's crystal in our DFT code (4 atoms): 11 s on 16 vCPUs (Intel Xeon).", "melt, quench and vibrations of the glass with PET-MAD, 6 runs (124 atoms): 2,200 to 2,322 s each on 4 vCPUs (AMD EPYC).", "r²SCAN relaxation of the glass in our DFT code, 6 runs (124 atoms): 117 to 654 s each on 16 vCPUs (AMD EPYC, Intel Xeon).", "levels of the glass in our DFT code, once with HSE06 and twice with dielectric-dependent PBE0, 6 runs (124 atoms): 199 to 460 s each on 16 vCPUs (AMD EPYC, Intel Xeon).", "melt and quench of the insulator on the channel with PET-MAD, 10 runs (310 atoms): 1,285 to 2,459 s each on 16 vCPUs (AMD EPYC).", "r²SCAN relaxation of the stack in our DFT code, 10 runs (400 atoms): 300 to 964 s each on 16 vCPUs (AMD EPYC, Intel Xeon)."]}